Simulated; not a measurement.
{"formula": "Rb2Pb4O7", "space_group": "P-1", "property": "surface energy and band edges", "of": {"face": "(0 1 -1)", "termination": "2 Rb, with O at 0.50 Å beneath it as cut"}, "method": {"name": "r²SCAN on a slab, with HSE06 for the band edges that are marked so", "program": "dft", "known_error": "In our tests on ten faces, ionisation energies were on average 0.4 eV off in HSE06 and 0.8 in r²SCAN, and up to 1.1 and 1.7 too low (MgO), and seven faces' affinities 0.3 and 0.4 eV off on average, and up to 0.9 and 1.2; the surface energy is untested."}, "notes": ["The band edges are the crystal's own, and leave out the face's states in the gap.", "The cut breaks 15.7 Rb–O (2.87 to 3.27 Å) and 2.6 Pb–O (2.16 Å) bonds per nm², for the two new faces together.", "The slab is bare and stoichiometric. A learned potential (PET-OMat) chose its cut and starting positions, from which r²SCAN relaxed it, with its middle held. A reconstruction may have been missed.", "The remaining notes are on the crystal's structure and ground state.", "The gap in r²SCAN is typically 20 to 30% too narrow, by our tests."], "caution": "Some of these results are doubtful; see the notes after them.", "structure": {"cell": {"a": 6.685, "b": 7.393, "c": 10.446, "alpha": 101.59, "beta": 99.19, "gamma": 90.01}, "sites": [["Rb", "2i", 0.0764, 0.3309, 0.3148], ["Rb", "2i", 0.4185, 0.6685, 0.685], ["Pb", "2i", 0.0924, 0.8512, 0.3755], ["Pb", "2i", 0.2423, 0.1079, 0.9678], ["Pb", "2i", 0.2659, 0.6622, 0.0635], ["Pb", "2i", 0.4043, 0.1494, 0.6237], ["O", "2i", 0.0463, 0.8464, 0.1668], ["O", "2i", 0.1497, 0.9376, 0.5965], ["O", "2i", 0.1542, 0.3365, 0.6197], ["O", "2i", 0.2277, 0.8115, 0.9043], ["O", "2i", 0.3412, 0.6614, 0.3666], ["O", "2i", 0.3517, 0.0626, 0.4043], ["O", "2i", 0.4621, 0.1556, 0.8328]], "relaxed_in": "r²SCAN", "starting_structure": "a calculated one from the Materials Project", "slab": {"atoms": 78, "thickness_A": 19.6, "surface_cell": {"a": 6.68, "b": 11.52, "gamma": 81.7}}}, "values": {"surface_energy_J_per_m2": 0.61, "ionisation_energy_eV": 3.81, "electron_affinity_eV": 2.45, "ionisation_energy_hse06_eV": 4.21, "electron_affinity_hse06_eV": 2.29, "gap_at_face_eV": 1.09, "filled_surface_states_above_valence_top_eV": 0.27, "tensile_surface_stress_averaged_over_directions_N_per_m": 0.3, "outer_atoms_move_out_from_slab_middle_A": {"Rb": {"least": -0.62, "greatest": 0.05}}}, "ground_state": {"method": "r²SCAN", "program": "dft", "energy_above_hull_meV_per_atom": 0, "magnetic_order": "none"}, "notes_on_the_results": {"notes": ["Relaxing forms new Pb–O bonds of 2.28 Å in place of severed ones.", "It moves Pb atoms by up to 1.6 Å, so the values are of a face that has rearranged, and may no longer end as it was cut.", "The values leave out spin–orbit coupling, which takes the crystal's gap from 1.36 to 1.38 eV, and can move both band edges.", "Another cut of this face, which the learned potential puts about as low or lower, wasn't calculated to the end or failed a check."]}, "run_times": {"this_property": ["The learned potential PET-OMat, first guess at the structure, which DFT may not use (26 atoms): 9 s on 4 vCPUs (AMD EPYC).", "The learned potential PET-OMat, screening and relaxations of candidate slabs, 4 runs: from 2.8 min (at most 128 atoms, 1 face) to 10 min (at most 200 atoms, 2 faces) on 16 vCPUs, summing to 29 min.", "r²SCAN relaxation in a fixed cell, 10 runs (cell with vacuum): from 26 s (52 atoms, 6 k-points, 7 steps) to 88 s (78 atoms, 6 k-points, 8 steps) on 16 vCPUs, summing to 9.1 min.", "r²SCAN single point, 18 runs: from 7 s (26 atoms, 3×3×3 k-mesh) to 76 s (78 atoms, 6 k-points, cell with vacuum) on 16 vCPUs, summing to 7.8 min.", "r²SCAN single point with band energies, 6 runs: from 8 s (26 atoms, 36 k-points, bands at 1 k-point) to 2.7 min (78 atoms, 20 k-points, bands at 20 k-points, cell with vacuum) on 16 vCPUs, summing to 6.7 min.", "r²SCAN single point with band energies (26 atoms, 18 k-points, bands at 1 k-point): 24 s on 4 vCPUs (Intel Xeon).", "HSE06 single point with band energies (26 atoms, 36 k-points, bands at 1 k-point): 57 s on 32 vCPUs (Intel Xeon).", "HSE06 single point, 4 runs (52 atoms, cell with vacuum): from 45 s (4 k-points) to 4.3 min (9 k-points) on 16 vCPUs, summing to 8.7 min.", "Together these used 17 vCPU-hours.", "These runs were for 5 cuts of its faces together."]}}